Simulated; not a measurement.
{"formula": "GeTe", "space_group": "R3m", "property": "relaxed structure and ground state", "method": {"name": "rVV10", "program": "VASP 6.6.1", "in_general": "The crystal is relaxed with density functional theory in VASP, a plane-wave PAW code, using rVV10, a nonlocal van der Waals functional, with spin. DFT starts from a learned potential's guess (PET-MAD or PET-OMat) where that lies near the starting structure, and from the starting structure too where the guess goes far. A few collinear magnetic orders are tried wherever a moment survives, and the relaxation keeps the starting symmetry unless such an order lowers it. All this is at 0 K, for perfectly ordered crystals, without zero-point energy, spin–orbit coupling or a Hubbard U. VASP gives the energies, forces and stresses, and our own optimiser moves the atoms and the cell, with the stress corrected for the finite cutoff.", "caveats": ["Spin–orbit coupling, which is left out, may narrow this gap. In our tests on 257 tellurides, pooled over methods from PBE and r²SCAN to hybrids and G₀W₀, it took 0.2 eV off the gap in the median, and up to 0.6."]}, "values": {"volume_Å3_per_atom": 29.44, "density_g_per_cm3": 5.65, "formation_energy_eV_per_atom": -0.124, "band_gap_eV": 0.63, "least_direct_gap_eV": 0.87, "magnetic_order": "none"}, "structure": {"cell": {"a": 4.277, "c": 11.152}, "sites": [["Ge", "3a", 0, 0, 0], ["Te", "3a", 0, 0, 0.4658]], "relaxed_in": "rVV10", "starting_structure": "a calculated one from the Materials Project", "before_relaxation": {"space_group": "R3m", "cell": {"a": 4.189, "c": 11.037}, "sites": [["Ge", "3a", 0, 0, 0], ["Te", "3a", 0, 0, 0.4634]]}}, "notes_on_the_results": {"notes": ["Relaxed GeTe: space group R3m, 2 atoms in the primitive cell, 29.44 Å³ per atom, 5.65 g/cm³", "Neighbours: Ge has 6 Te (3 at 2.88 and 3 at 3.33 Å). Te has 6 Ge (3 at 2.88 and 3 at 3.33 Å).", "The strongest bonds, judged by their lengths, form layers, and the shortest contact between those is Ge–Te at 3.33 Å. The longer bonds between the layers would make it count as three-dimensional if all were about 0.1 Å shorter, so calling it layered says little about how firmly the layers hold.", "Formation energy: −0.124 eV per atom, from Ge (space group Fd-3m) and trigonal Te (space group P3_121).", "Magnetism: no moments survive from a start with parallel spins.", "Band gap (rVV10): 0.63 eV, indirect, from a point near k = (0.18, 0, 0.77) to the zone-boundary point k = (0.5, 0, 0.5). The least direct gap is 0.87 eV, at the zone-boundary point k = (0.5, 0, 0.5). Spin–orbit coupling, which is left out, may narrow this gap. In our tests on 257 tellurides, pooled over methods from PBE and r²SCAN to hybrids and G₀W₀, it took 0.2 eV off the gap in the median, and up to 0.6. Here k is in the reciprocal axes of the conventional cell."]}, "run_times": {"this_calculation": ["VASP, rVV10 single point (2 atoms, 108 k-points, spin-polarised, light settings): 14 s on 16 vCPUs (AMD EPYC).", "The learned potential PET-OMat, finite-difference Hessian to precondition DFT's relaxation, 2 runs (2 atoms): 10 to 11 s each on 4 vCPUs (Intel Xeon).", "VASP, rVV10 relaxation, 2 runs (2 atoms, 4 steps): 42 s (108 k-points) and 46 s (7×7×7 k-mesh) on 16 vCPUs.", "VASP, rVV10 single point with band energies (2 atoms, 7×7×7 k-mesh, bands at 365 k-points): 58 s on 16 vCPUs (Intel Xeon).", "Together these used 44 vCPU-minutes."]}}